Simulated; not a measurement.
{"formula": "WRhPt6", "space_group": "I4/mmm", "property": "electric field gradients and quadrupole couplings", "method": {"name": "r²SCAN", "program": "dft", "known_error": "These runs use's own PAW data, which differ from the ground state's."}, "notes": ["The gradients are for atoms at rest. Vzz is the tensor's principal value of largest size. A site's number counts its element's sites in the structure's order.", "Spin–orbit coupling is left out, which can move the gradients at and beside W and Pt. In our tests it moved some heavy elements' by next to nothing, and Bi's in Bi₂Se₃ by over half."], "caution": "Some of these results are doubtful; see the notes after them.", "structure": {"cell": {"a": 3.933, "c": 15.628}, "sites": [["W", "2a", 0, 0, 0], ["Rh", "2b", 0, 0, 0.5], ["Pt", "4e", 0, 0, 0.2535], ["Pt", "8g", 0, 0.5, 0.1183]], "relaxed_in": "r²SCAN", "starting_structure": "a calculated one from the Alexandria database"}, "values": {"sites": {"W": {"Vzz_1e21_V_per_m2": -5.2, "asymmetry": 0.0}, "Rh": {"Vzz_1e21_V_per_m2": -3.3, "asymmetry": 0.0}, "Pt1": {"Vzz_1e21_V_per_m2": 3.59, "asymmetry": 0.0, "Vzz_axis": "along c"}, "Pt2": {"Vzz_1e21_V_per_m2": -4.43, "asymmetry": 0.06, "Vzz_axis": "at right angles to c"}}}, "ground_state": {"method": "r²SCAN", "program": "dft", "energy_above_hull_meV_per_atom": 37, "magnetic_order": "none"}, "notes_on_the_results": {"notes": ["By Löwdin's projections in the DFT code, Pt1's d orbitals hold 9.01 electrons, and dxy + dx²−y² − (dxz + dyz)/2 − dz² is −0.03, with z along the axis of Vzz; Pt2's d orbitals hold 8.89 electrons, and dxy + dx²−y² − (dxz + dyz)/2 − dz² is −0.03, with z along the axis of Vzz. These counts move charge from anions to cations, so they compare only between sites with like neighbours, and to about 0.03 electron. A positive imbalance makes Vzz more positive, but uneven p orbitals, which aren't counted, often outweigh it.", "The gradient at Pt1 and Pt2 is what is left of large parts that cancel.", "At W and Rh, a coarser mesh of k-points may change the gradient by up to a quarter, or by 0.04 × 10²¹ V/m² where it is small.", "We haven't compared a gradient at W, Pt1 and Pt2 with measurement, so the known error doesn't cover it."]}, "run_times": {"this_property": ["r²SCAN single point with electric field gradients (8 atoms, 3,087 k-points): 54 s on 4 vCPUs (Intel Xeon).", "r²SCAN single point with electric field gradients on a coarser k-mesh as a check (8 atoms, 1,600 k-points): 68 s on 4 vCPUs (Intel Xeon).", "r²SCAN single point (8 atoms, 800 k-points): 22 s on 4 vCPUs (AMD EPYC).", "Together these used 9.6 vCPU-minutes."]}}